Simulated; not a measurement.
{"formula": "Mg5AgAl", "space_group": "C2/c", "property": "Bader charges", "method": {"name": "r²SCAN, with Bader's analysis of an all-electron density by linearised augmented plane waves (LAPW), on the structure that was relaxed by PAW", "program": "The DFT code, after a first analysis in the DFT code", "known_error": "LAPW is used since a first analysis by PAW showed a very flat density between the atoms. There a small change of the density can create, remove or multiply the electrons outside the atoms, and the DFT code warns that even a small error or strain can change an atom's charge by over 1 e. We give no figure for LAPW's own error, and these values are for one functional, one volume and one k-mesh, and for its default basis. A larger basis can still change or remove a faint maximum."}, "notes": ["Sites are numbered by element in the order of the structure's list, and are given only where an element's atoms differ by 0.05 e or more.", "A Bader charge is not an oxidation state: in a salt it's usually smaller, and in an alloy it also counts how the atoms share the space.", "Our own script averages the atoms' charges, and gives any maximum of the density on a bond between two like atoms of a non-metal or metalloid to those atoms.", "Electrons between the atoms, as in an electride, count as an atom's unless the density has a maximum there."], "structure": {"cell": {"a": 10.324, "b": 10.531, "c": 5.516, "beta": 105.29}, "sites": [["Mg", "4e", 0, 0.2752, 0.25], ["Mg", "8f", 0.145, 0.1918, 0.8152], ["Mg", "8f", 0.251, 0.4218, 0.6098], ["Ag", "4a", 0, 0, 0], ["Al", "4e", 0, 0.5589, 0.25]], "relaxed_in": "r²SCAN", "starting_structure": "a calculated one from the Alexandria database"}, "values": {"mean_charges_e": {"Mg": 1.15, "Ag": -3.05, "Al": -2.47}, "charges_of_unlike_sites_e": {"Mg1": 1.33, "Mg2": 0.95, "Mg3": 1.26}, "mean_basin_volumes_Å3": {"Mg": 10.8, "Ag": 43.5, "Al": 44.6}, "electrons_outside_the_atoms_per_formula_unit": 0.23}, "ground_state": {"method": "r²SCAN", "program": "dft", "energy_above_hull_meV_per_atom": 70, "magnetic_order": "none"}, "notes_on_the_results": {"notes": ["The density has maxima away from the nuclei, whose 0.23 electrons per formula unit belong to no atom.", "Those maxima are faint: on the way to a nearby nucleus the density falls by at most 0.17%. The charges of a formula unit's atoms add up to the electrons outside the atoms, and so depend on them too.", "Without the faint maxima, the charge of one of Mg's sites would be about 0.11 e lower, by a rough estimate that shares each maximum equally among its nearest atoms.", "No other run in this record confirms LAPW's figures."]}, "run_times": {"this_property": ["r²SCAN single point with Bader charges (14 atoms, 324 k-points): 23 s on 16 vCPUs (AMD EPYC).", "r²SCAN all-electron LAPW single point with Bader charges (14 atoms, 324 k-points): 4.3 min on 4 vCPUs (Intel Xeon).", "Together these used 24 vCPU-minutes."]}}